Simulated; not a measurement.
{"formula": "Y5Co2O12", "space_group": "P1", "property": "refractive index and optical absorption", "method": {"name": "r²SCAN+U by independent particles, moved to HSE06's gap, without excitons, local fields, phonons or spin–orbit coupling", "program": "dft", "known_error": "We have no test on magnets, and in our tests on 54 other crystals with direct gaps over 1.2 eV, it missed the refractive index measured below the gap by 3% on average."}, "notes": ["The onsets share the error of HSE06's gap. In our tests on 44 magnetic insulators of 3d metals, HSE06 missed the measured gap, mostly an edge of absorption, by 0.7 eV on average, and was usually too wide.", "The remaining notes are on the crystal's structure and ground state.", "In our tests on oxides, the gap in r²SCAN with a U missed measured ones by 0.5 eV on average, and was about as often too wide as too narrow.", "r²SCAN+U can choose the wrong magnetic order, or give one to a crystal that really has none.", "With a U, an order of the d orbitals can distort a crystal far more than it really does."], "caution": "Some of these results are doubtful; see the notes after them.", "structure": {"cell": {"a": 5.716, "b": 6.695, "c": 7.147, "alpha": 105.46, "beta": 90.1, "gamma": 115.22}, "sites": [["Y", "1a", 0, 0, 0], ["Y", "1a", 0.0016, 0.9947, 0.4781], ["Y", "1a", 0.3071, 0.6119, 0.1426], ["Y", "1a", 0.6125, 0.2241, 0.2872], ["Y", "1a", 0.617, 0.227, 0.809], ["Co", "1a", 0.0725, 0.611, 0.6441], ["Co", "1a", 0.5601, 0.6114, 0.6429], ["O", "1a", 0.2084, 0.9223, 0.7202], ["O", "1a", 0.2103, 0.9157, 0.2185], ["O", "1a", 0.3107, 0.6131, 0.8162], ["O", "1a", 0.3143, 0.6094, 0.4739], ["O", "1a", 0.404, 0.3051, 0.065], ["O", "1a", 0.4091, 0.2916, 0.566], ["O", "1a", 0.7107, 0.918, 0.2212], ["O", "1a", 0.7282, 0.9311, 0.7217], ["O", "1a", 0.8115, 0.6118, 0.8172], ["O", "1a", 0.8155, 0.611, 0.4668], ["O", "1a", 0.8972, 0.3001, 0.5657], ["O", "1a", 0.9067, 0.308, 0.0683]], "relaxed_in": "r²SCAN+U (U = 2.3 eV on Co)", "starting_structure": "a guess, made by putting other elements into another crystal's structure, and relaxing or resizing it with learned potentials"}, "values": {"refractive_index_at_long_wavelengths": 2.39, "electronic_permittivity": 5.7, "refractive_index_at_589_nm": 2.87, "refractive_index_at_589_nm_by_polarisation": {"at 23° from a": 2.56, "at 24° from c": 2.8, "nearly perpendicular to the ac plane": 3.28}, "birefringence_at_long_wavelengths": 0.237, "birefringence_at_589_nm": 0.717, "abbe_number": null, "onset_of_direct_absorption_at_1_per_μm_eV": 1.82, "onset_above_band_gap_eV": 0.03, "onset_of_direct_absorption_at_10_per_μm_eV": 2.03, "direct_absorption_at_589_nm_per_μm": 15, "efficiency_of_an_ideal_solar_cell_0.5_μm_thick_by_direct_absorption_percent": 26.2}, "ground_state": {"method": "r²SCAN+U", "program": "dft", "energy_above_hull_meV_per_atom": 17, "magnetic_order": "antiferromagnetic"}, "notes_on_the_results": {"notes": ["Every transition is moved up by 1.12 eV, which makes the least direct gap 1.82 eV, as in HSE06. The band gap in HSE06 is 1.79 eV, and without phonons nothing is absorbed between the two.", "The transition across r²SCAN+U's least direct gap is weak: its Kane energy 2|p|²/m is 0.02 eV, as a mean over polarisations. No transition at that point up to 3.0 eV higher has a mean Kane energy of 1 eV.", "The polarisations' onsets lie close together: their spread, from where one reaches 1 per μm to where all do, is 0.01 eV.", "Up to 9 eV, the mean ε₂, smoothed, has peaks of 3.4 at 2.2 eV and 4.5 at 4.3 eV.", "Light of 589 nm lies above the direct gap, so the index there is the real part of a complex one, which we haven't tested and which can change fast with the wavelength. The mean index doesn't rise from 656 nm to 486, where it is 2.69 and 2.34, so it has no Abbe number.", "Sunlight (AM1.5G) offers 20.0 mA/cm² above the band gap of 1.79 eV, of which a film 500 nm thick on a mirror, with no reflection at its front, absorbs 19.1. With only the radiative loss of a perfect absorber with that gap, a film's efficiency would be 26.2%. That is as uncertain as the absorption near the edge.", "The shift exceeds the gap that it corrects, so the strength of the absorption near the edge is uncertain. Where that absorption is strong, the index is uncertain too, even at long wavelengths. In a magnet one shift for all transitions is crude, and those within an ion's own shell, which colour many such crystals, are missing.", "The remaining notes are on the crystal's structure and ground state.", "The crystal's structure is within 0.1 Å of space group C2.", "The crystal's relaxation began in space group C2/m with 19 atoms in the primitive cell, and didn't keep that symmetry."]}, "run_times": {"this_property": ["HSE06 single point with band energies (38 atoms, 18 k-points, bands at 8 k-points, spin-polarised): 3.5 min on 32 vCPUs (AMD EPYC).", "r²SCAN+U single point with independent-particle optics, 2 runs (38 atoms, 96 k-points, spin-polarised): 11 min (1 k-point for the optics, 118 empty bands) and 2.3 h (176 empty bands) on 16 vCPUs (AMD EPYC).", "Together these used 41 vCPU-hours."]}}